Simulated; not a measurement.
{"material": "amorphous Ge₃₈As₁₀Si₁₀Se₄₂", "family": "chalcogenide glasses", "design": {"Ge": 38, "As": 10, "Sb": 0, "Si": 10, "Ga": 0, "chalcogens": {"Se": 100}}, "nominal_atomic_percent": {"Ge": 38, "As": 10, "Si": 10, "Se": 42.0}, "method": "A learned potential (a NEP fitted to r²SCAN-D3) cooled 16 melts of about 400 atoms from 1400 K at 0.5 K/ps in LAMMPS. The melts were cooled under 0.1 GPa, which was then released. The densities and neighbours are the potential's, at 300 K, over the 16 that stayed amorphous. The mean coordination counts an atom's neighbours, which lie within 1.18 times the sum of the covalent radii. The neighbours are counted in the same way. The rest are means over small cells, which the potential quenched faster. r²SCAN-D3 in the DFT code relaxed the atoms without spin, in a cell whose volume the potential had set, and HSE06 was run on the result. A gap lies between a cell's highest filled and lowest empty levels at Γ. The gap without tail states leaves about four orbitals per hundred atoms out of each band. The formation energy is from the elements' crystals, with no correction. The quench is many orders of magnitude faster than any real melt's, and the glass has no hydrogen or pores, so a deposited film may be denser or lighter. This composition may crystallise or unmix when it is really melted. In tests r²SCAN-D3 lowered the potential's resting cells by 20 to 75 meV/atom, so the potential's structures are approximate.", "check_against_measurements": {"summary": "This method's density was compared with 44 bulk chalcogenide glasses. It was 5% low on average and 12% low at worst, and a change between any two was off by 4.4% (root mean square). Between like glasses of one series it did no better than keeping the volume of an atom constant. The error follows the composition, for a reason that is unchecked. Ge–As–Se glasses with at most 25% Ge and at least 60% Se were 6 to 10% too light and GeS₂ 12%, while selenides with 33 to 40% Ge were within 2%, glasses with Ga within about 3%, and tellurides 0 to 5% too light. The number density is the same quantity over the known mean mass, so it has the same errors. No deposited film was compared, and nor was any gap, formation energy or coordination number.", "properties": {"density": {"bar": "met", "least_change_taken_as_resolved": "13%"}, "number density": {"bar": "met", "least_change_taken_as_resolved": "13%"}}}, "density_g_per_cm3": {"mean": 4.368, "standard_error": 0.009}, "atoms_per_nm3": {"mean": 37.016, "standard_error": 0.076}, "mean_coordination": {"mean": 3.072, "standard_error": 0.004}, "formation_energy_ev_per_atom": {"mean": -0.121, "standard_error": 0.006}, "r2scan_gap_ev": {"mean": 0.725, "standard_error": 0.121}, "r2scan_gap_without_tail_states_ev": {"mean": 1.506, "standard_error": 0.065}, "hse06_gap_ev": {"mean": 1.005, "standard_error": 0.14}, "hse06_gap_without_tail_states_ev": {"mean": 1.873, "standard_error": 0.071}, "each_glass_density_g_per_cm3": [4.43, 4.321, 4.423, 4.342, 4.394, 4.418, 4.366, 4.36, 4.348, 4.378, 4.365, 4.399, 4.324, 4.317, 4.348, 4.362], "neighbours": {"As": {"As": {"number": 0.528, "distance_angstrom": 2.482}, "Ge": {"number": 1.95, "distance_angstrom": 2.513}, "Si": {"number": 0.594, "distance_angstrom": 2.395}, "Se": {"number": 0.111, "distance_angstrom": 2.438}}, "Ge": {"As": {"number": 0.513, "distance_angstrom": 2.513}, "Ge": {"number": 1.507, "distance_angstrom": 2.532}, "Si": {"number": 0.072, "distance_angstrom": 2.422}, "Se": {"number": 1.635, "distance_angstrom": 2.492}}, "Si": {"As": {"number": 0.594, "distance_angstrom": 2.395}, "Ge": {"number": 0.272, "distance_angstrom": 2.422}, "Si": {"number": 0.078, "distance_angstrom": 2.369}, "Se": {"number": 3.056, "distance_angstrom": 2.299}}, "Se": {"As": {"number": 0.026, "distance_angstrom": 2.438}, "Ge": {"number": 1.479, "distance_angstrom": 2.492}, "Si": {"number": 0.728, "distance_angstrom": 2.299}}}, "small_cells": {"asked": 6, "relaxed": 6, "with_hse06": 6, "whose_relaxation_ended_early": 0, "with_crystalline_order": 0}, "run_times": ["a learned potential's quench at 0.5 K/ps in LAMMPS, 4 melts to a run, 4 runs (400 atoms): 5,309 to 6,534 s each on 4 vCPUs (AMD EPYC, Intel Xeon).", "a learned potential's quench of 6 small cells in LAMMPS (79 atoms): 223 s on 4 vCPUs (AMD EPYC).", "r²SCAN-D3 relaxation, 6 runs (79 to 81 atoms): 103 to 330 s each on 16 vCPUs (AMD EPYC, Intel Xeon).", "r²SCAN-D3 single point, 6 runs (79 to 81 atoms): 8 to 19 s each on 16 vCPUs (AMD EPYC).", "HSE06 single point, 6 runs (79 to 81 atoms): 22 to 61 s each on 16 vCPUs (AMD EPYC, Intel Xeon)."]}